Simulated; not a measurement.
{"material": "amorphous Ti₈₅Hf₁₅ oxide", "family": "optical oxide films and glasses", "design": {"base": "Ti", "second": "Hf", "second_percent": 15, "third": null, "third_percent": 0, "fourth": null, "fourth_percent": 0}, "nominal_atomic_percent": {"Hf": 5.0, "O": 66.67, "Ti": 28.33}, "method": "One cell of this glass, which learned potentials quenched from the melt and DFT then relaxed. One cell's values scatter about the glass's. Springs kept the hot anions from pairing. So fast a quench leaves more disorder than a real glass has, and the composition may really crystallise or unmix. VASP then calculated the cells in r²SCAN+rVV10 at one k-point, without spin. A cell counts as relaxed if no force is over 0.15 eV/Å. A learned potential proposes how the ions follow a strain or a field, and directions in which it slides are pinned. That can leave one cell's modulus a fifth too high. The moduli are Voigt's averages, an upper bound. Neighbours are counted within 1.32 times the cation's usual distance to its three nearest anions, and their means are over the cations. The mean bond length averages each kind of bond's median. The formation energy is from the elements' crystals and molecules, whose runs had their own cutoff and k-meshes, with no correction. The electrons' responses are plain r²SCAN's. The spectrum is of independent electrons on a finer mesh, with the empty bands raised by HSE06's shift. Tauc's line is fitted where α is 30,000 to 200,000 per cm, and no gap is given where it ends well below the cells' lowest transitions. The index is at 633 nm, from ε∞ in a finite field, with that spectrum's dispersion.", "check_against_measurements": {"summary": "Against measurements on dense films and bulk glasses of oxides and oxynitrides, this method's mean error, and its root-mean-square error in a change, were: density 1% low and 5% (45 cases); Young's modulus 18% low and 21% (29 cases); index 1% high and 3% (34 cases); dielectric constant κ 3% low and 37% (76 cases); Tauc gap 13% low and 23% (31 cases, and 1 with no value). Over amorphous materials of all sorts, they were 1% high and 2% for 50 bond lengths, and 1% high and 13% for 53 coordination numbers. No formation energy or thermal conductivity was compared.", "properties": {"density": {"bar": "met", "least_change_taken_as_resolved": "12%"}, "Young's modulus": {"bar": "missed, with an error in a change of 21% (23% among films), against a bar of 11% and 64% for predicting no change", "least_change_taken_as_resolved": "26%"}, "refractive index": {"bar": "missed, with an error in a change of 4.1% among films, against a bar of 3.5% and 19% for predicting no change", "least_change_taken_as_resolved": "7%"}, "dielectric constant κ": {"bar": "missed, with an error in a change of 37% (45% among films), against a bar of 15% and 90% for predicting no change", "least_change_taken_as_resolved": "57%"}, "Tauc gap": {"bar": "missed, with an error in a change of 23%, against a bar of 9% and 39% for predicting no change", "least_change_taken_as_resolved": "26%"}, "mean bond length": {"bar": "missed, with an error in a change of 2.7% among films, against a bar of 2% and 22% for predicting no change", "least_change_taken_as_resolved": "4%"}, "mean coordination number": {"bar": "missed, with an error in a change of 13% (15% among films), against a bar of 10% and 69% for predicting no change", "least_change_taken_as_resolved": "17%"}}}, "atoms_in_the_cell": {"Hf": 5, "O": 66, "Ti": 28}, "density_g_per_cm3": 4.746, "youngs_modulus_gpa": 127.191, "mean_coordination": 5.758, "mean_bond_length_angstrom": 1.967, "formation_energy_ev_per_atom": -3.379, "static_dielectric_constant": 27.82, "refractive_index": 2.348, "tauc_gap_ev": 4.227, "bulk_modulus_gpa": 108.347, "shear_modulus_gpa": 48.757, "electronic_dielectric_constant": 5.204, "hse06_gap_between_levels_at_gamma_ev": 4.354, "failures": [], "structure_from_the_learned_potential": {"cubic_cell_side_angstrom": 10.449, "positions_angstrom": {"Hf": [[1.677, 4.297, 3.505], [4.964, 0.792, 2.316], [1.448, 3.479, 6.532], [5.131, 4.91, 1.853], [0.586, 10.352, 0.073]], "O": [[8.754, 10.244, 4.062], [4.837, 7.061, 4.299], [6.324, 0.971, 3.923], [5.995, 8.2, 7.629], [2.298, 8.034, 2.866], [9.849, 0.895, 8.8], [7.227, 10.41, 8.879], [2.757, 8.518, 5.478], [1.352, 5.839, 1.25], [2.216, 2.683, 2.251], [10.422, 6.587, 9.281], [9.507, 9.161, 9.767], [0.652, 6.808, 6.508], [8.802, 3.163, 0.104], [10.293, 1.75, 3.448], [6.483, 6.498, 1.886], [5.809, 5.699, 6.29], [3.952, 1.305, 0.653], [6.24, 4.242, 0.28], [6.872, 8.549, 3.068], [2.117, 4.926, 7.925], [3.483, 0.458, 3.71], [0.896, 2.1, 0.117], [1.717, 8.484, 7.919], [8.625, 8.039, 7.795], [6.109, 4.901, 3.739], [2.187, 1.611, 6.911], [2.303, 0.227, 9.381], [3.548, 4.96, 3.186], [7.883, 2.926, 2.856], [9.859, 2.175, 6.145], [0.025, 4.419, 5.368], [4.676, 8.781, 10.229], [5.244, 1.668, 7.542], [9.193, 0.699, 1.015], [3.567, 4.299, 0.496], [7.415, 8.28, 0.289], [7.653, 3.576, 8.101], [0.68, 6.049, 3.641], [7.461, 6.154, 8.821], [7.381, 3.066, 5.688], [5.194, 2.841, 2.546], [7.595, 10.279, 6.438], [10.325, 8.128, 4.679], [8.666, 6.115, 3.506], [10.306, 4.078, 2.247], [10.127, 7.918, 1.876], [8.757, 5.798, 0.518], [1.15, 10.409, 2.035], [10.335, 3.729, 8.006], [2.692, 4.88, 5.48], [4.939, 3.373, 5.406], [1.878, 2.639, 4.681], [4.264, 6.757, 1.262], [3.033, 6.731, 9.355], [10.24, 9.994, 6.636], [4.589, 9.164, 2.438], [3.016, 2.882, 9.024], [5.331, 9.561, 5.411], [6.422, 0.01, 1.182], [1.836, 8.632, 0.177], [7.432, 7.756, 5.31], [8.551, 5.599, 6.301], [4.048, 9.92, 7.843], [1.079, 10.272, 4.581], [5.001, 4.405, 8.232]], "Ti": [[3.547, 4.81, 9.118], [8.842, 9.85, 7.854], [9.931, 0.718, 5.056], [0.667, 8.82, 3.058], [7.669, 4.546, 9.848], [6.909, 6.729, 3.721], [5.906, 3.277, 7.036], [8.869, 3.755, 6.563], [10.031, 2.555, 9.364], [2.78, 2.576, 0.465], [3.213, 8.886, 9.244], [7.14, 9.611, 4.575], [4.416, 5.194, 4.948], [9.351, 2.458, 2.044], [1.08, 8.669, 6.115], [8.747, 7.325, 9.641], [1.876, 1.213, 3.445], [5.711, 8.182, 1.293], [3.344, 1.239, 8.13], [4.06, 8.723, 4.274], [5.872, 9.917, 7.319], [9.974, 5.959, 1.969], [6.411, 2.832, 3.987], [1.37, 6.665, 8.244], [9.91, 6.277, 5.038], [7.062, 6.802, 6.966], [7.828, 10.122, 0.167], [2.487, 7.195, 1.175]]}}, "structure_relaxed_by_dft": {"cubic_cell_side_angstrom": 10.479, "positions_angstrom": {"Hf": [[1.689, 4.308, 3.519], [4.978, 0.795, 2.329], [1.448, 3.48, 6.544], [5.155, 4.923, 1.857], [0.581, 10.38, 0.08]], "O": [[8.771, 10.283, 4.104], [4.85, 7.067, 4.319], [6.336, 0.969, 3.939], [5.996, 8.194, 7.659], [2.313, 8.056, 2.842], [9.858, 0.906, 8.819], [7.231, 10.417, 8.904], [2.749, 8.553, 5.456], [1.355, 5.852, 1.253], [2.211, 2.7, 2.261], [10.456, 6.648, 9.302], [9.531, 9.198, 9.793], [0.638, 6.85, 6.529], [8.846, 3.183, 0.093], [10.317, 1.734, 3.428], [6.495, 6.522, 1.908], [5.854, 5.695, 6.299], [3.962, 1.305, 0.66], [6.267, 4.276, 0.278], [6.906, 8.566, 3.094], [2.111, 4.948, 7.937], [3.486, 0.458, 3.707], [0.904, 2.086, 0.134], [1.769, 8.499, 7.919], [8.629, 8.081, 7.834], [6.139, 4.913, 3.745], [2.218, 1.629, 6.933], [2.289, 0.228, 9.392], [3.577, 4.941, 3.208], [7.911, 2.921, 2.874], [9.916, 2.197, 6.155], [0.028, 4.447, 5.402], [4.658, 8.782, 10.285], [5.254, 1.716, 7.59], [9.215, 0.705, 1.003], [3.592, 4.304, 0.496], [7.423, 8.307, 0.283], [7.665, 3.619, 8.112], [0.694, 6.059, 3.654], [7.506, 6.168, 8.846], [7.417, 3.071, 5.703], [5.224, 2.847, 2.557], [7.6, 10.293, 6.469], [10.371, 8.153, 4.676], [8.705, 6.147, 3.517], [10.33, 4.092, 2.259], [10.163, 7.938, 1.872], [8.79, 5.826, 0.521], [1.163, 10.429, 2.033], [10.366, 3.727, 8.028], [2.704, 4.864, 5.495], [4.97, 3.381, 5.411], [1.852, 2.633, 4.685], [4.271, 6.758, 1.283], [3.026, 6.747, 9.392], [10.262, 10.018, 6.638], [4.621, 9.19, 2.462], [2.982, 2.892, 9.069], [5.342, 9.582, 5.436], [6.435, 0.026, 1.184], [1.829, 8.663, 0.165], [7.441, 7.775, 5.333], [8.583, 5.624, 6.316], [4.082, 9.968, 7.904], [1.077, 10.31, 4.588], [4.979, 4.423, 8.243]], "Ti": [[3.535, 4.826, 9.141], [8.867, 9.888, 7.874], [9.966, 0.744, 5.056], [0.685, 8.835, 3.053], [7.709, 4.572, 9.88], [6.938, 6.744, 3.746], [5.932, 3.306, 7.064], [8.894, 3.773, 6.579], [10.091, 2.558, 9.397], [2.795, 2.586, 0.482], [3.202, 8.919, 9.271], [7.155, 9.644, 4.592], [4.433, 5.195, 4.952], [9.371, 2.463, 2.039], [1.08, 8.712, 6.117], [8.773, 7.36, 9.676], [1.882, 1.213, 3.448], [5.713, 8.193, 1.299], [3.361, 1.257, 8.168], [4.093, 8.741, 4.291], [5.888, 9.913, 7.358], [10.004, 5.966, 1.985], [6.426, 2.838, 4.007], [1.373, 6.691, 8.258], [9.955, 6.298, 5.059], [7.086, 6.808, 6.991], [7.834, 10.151, 0.167], [2.493, 7.209, 1.156]]}}, "run_times": ["melt and quench on the learned potential PET-MAD-S 1.6 (with VASP's single points, to correct its pressure), 6 runs (99 atoms): 7,131 to 10,180 s each on 4 vCPUs (AMD EPYC).", "r²SCAN+rVV10 relaxation in VASP, 6 runs (99 atoms): 408 to 2,643 s each on 16 vCPUs (AMD EPYC, Intel Xeon).", "r²SCAN response to a field in VASP, 4 runs (99 atoms): 1,397 to 2,254 s each on 16 vCPUs (AMD EPYC).", "r²SCAN+rVV10 force constants in VASP, 4 runs (99 atoms): 884 to 1,398 s each on 16 vCPUs (AMD EPYC, Intel Xeon).", "r²SCAN+rVV10 elastic constants in VASP, 6 runs (99 atoms): 974 to 1,946 s each on 16 vCPUs (AMD EPYC, Intel Xeon).", "HSE06 levels in VASP, 4 runs (99 atoms): 181 to 338 s each on 16 vCPUs (AMD EPYC, Intel Xeon).", "r²SCAN optical spectrum in VASP, 4 runs (99 atoms): 601 to 1,185 s each on 16 vCPUs (AMD EPYC)."]}